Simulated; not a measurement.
{"formula": "Ag2PbFeF8", "space_group": "P2/m", "property": "band gap", "method": {"name": "HSE06, without phonons or spin–orbit coupling, but for the values that name the coupling", "program": "dft", "known_error": "In our tests on 44 magnetic insulators of 3d metals, HSE06 missed the measured gap, mostly an edge of absorption, by 0.7 eV on average, and was usually too wide."}, "notes": ["The least direct gap is taken within one spin.", "HSE06 can hold up moments and open a false gap in a compound that is really a metal, as many with one d electron or a mixed valence are.", "That is with the moments along c, and is only an estimate, since a magnet's band edges may be other states in the two methods.", "Coordinates of k are in the reciprocal axes of the conventional cell.", "The remaining notes are on the crystal's structure and ground state.", "r²SCAN+U can choose the wrong magnetic order, or give one to a crystal that really has none."], "values": {"band_gap_eV": 0.76, "gap_type": "indirect", "valence_top_at": "zone-boundary point k = (0.5, 0.5, 0)", "conduction_bottom_at": "zone-boundary point k = (0, 0.5, 0.5)", "least_direct_gap_eV": 0.86, "least_direct_gap_at": "zone-boundary point k = (0, 0.5, 0.5)", "band_gap_with_spin_orbit_eV": 0.76, "sizes_of_the_largest_moments_within_atomic_spheres_μB": {"Fe": 4.12, "Ag": 0.33, "F": 0.12}}, "structure": {"cell": {"a": 4.636, "b": 7.12, "c": 5.342, "beta": 95.79}, "sites": [["Ag", "2i", 0, 0.26, 0], ["Pb", "1g", 0.5, 0, 0.5], ["Fe", "1h", 0.5, 0.5, 0.5], ["F", "2m", 0.0345, 0, 0.2386], ["F", "2n", 0.1394, 0.5, 0.2717], ["F", "4o", 0.3827, 0.2979, 0.7125]], "relaxed_in": "r²SCAN+U (U = 2.5 eV on Fe)", "starting_structure": "a calculated one from the Alexandria database"}, "ground_state": {"method": "r²SCAN+U", "program": "dft", "energy_above_hull_meV_per_atom": 52, "band_gap_eV": 0.3, "band_gap_with_spin_orbit_eV": 0.3, "magnetic_order": "ferrimagnetic"}, "notes_on_the_results": {"notes": ["Both edges belong to the majority spin.", "Spin–orbit coupling doesn't change the gap in r²SCAN+U on this structure, and so is taken not to change HSE06's.", "The coupling changes the ground state's gap by at most a third, and on average narrows its direct gaps by under a third of the least one, so the bands are taken not to be inverted by it."]}, "run_times": {"this_property": ["HSE06 single point with band energies, 2 runs (12 atoms, 40 k-points, bands at 6 k-points, spin-polarised): 35 to 44 s each on 16 vCPUs (Intel Xeon).", "PBEsol+U single point, 2 runs (12 atoms, 20 k-points, spin-polarised): 9 s each on 4 vCPUs (Intel Xeon).", "PBEsol+U search for the lowest filling of the orbitals (12 atoms, 20 k-points, spin-polarised, light settings): 12 s on 4 vCPUs (Intel Xeon).", "Together these used 23 vCPU-minutes."]}}